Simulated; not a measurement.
{"formula": "K4MnNp3O12", "space_group": "Im-3m", "property": "Bader charges", "method": {"name": "r²SCAN+U (U = 1.7 eV on Mn and 1 eV on Np), with Bader's analysis of the density", "program": "our DFT code", "known_error": "In our tests on over 100 crystals, our DFT code's and VASP's mean charges of an element differed by 0.01 e in the median, and by about 0.3 e at most, in perchlorates, where our DFT code's match a calculation with all the electrons."}, "notes": ["A Bader charge is not an oxidation state: in a salt it's usually smaller, and in an alloy it also counts how the atoms share the space.", "Our own script averages the atoms' charges, and gives any maximum of the density on a bond between two like atoms of a non-metal or metalloid to those atoms.", "The values leave out spin–orbit coupling.", "The remaining notes are on the crystal's structure and ground state.", "The ground state's moments on neptunium are the spins alone, without the orbital moments that spin–orbit coupling brings. The real moments on neptunium, and their order, may be quite different, or they may vanish.", "In our tests on oxides, the gap in r²SCAN with a U missed measured ones by 0.5 eV on average, and was about as often too wide as too narrow.", "With spin–orbit coupling a gap in r²SCAN+U is usually too narrow, so it needn't be nearer the real one than the gap without.", "r²SCAN+U can choose the wrong magnetic order, or give one to a crystal that really has none."], "caution": "The crystal's structure or ground state is in some doubt; see the notes after the results.", "values": {"mean_charges_e": {"K": 0.86, "Mn": 1.61, "Np": 2.82, "O": -1.12}, "mean_basin_volumes_Å3": {"K": 17.8, "Mn": 10.8, "Np": 13.8, "O": 14.7}}, "structure": {"cell": {"a": 8.429}, "sites": [["K", "8c", 0.25, 0.25, 0.25], ["Mn", "2a", 0, 0, 0], ["Np", "6b", 0, 0.5, 0.5], ["O", "12d", 0.25, 0, 0.5], ["O", "12e", 0.2671, 0, 0]], "relaxed_in": "r²SCAN+U (U = 1.7 eV on Mn and 1 eV on Np)", "starting_structure": "a calculated one from the Alexandria database"}, "ground_state": {"method": "r²SCAN+U", "program": "our DFT code", "energy_above_hull_meV_per_atom": 13, "magnetic_order": "antiferromagnetic"}, "notes_on_the_results": {"notes": ["The remaining notes are on the crystal's structure and ground state.", "The ground state's band edges weren't searched for again with spin–orbit coupling, so its gap with that may be too wide."]}, "run_times": {"this_property": ["Our DFT code, r²SCAN+U single point with Bader charges (40 atoms, 5×5×5 k-mesh, spin-polarised): 36 s on 16 vCPUs (Intel Xeon)."]}}